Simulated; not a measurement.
{"formula": "PbLu2S4", "space_group": "Pnma", "property": "effective masses", "method": {"name": "r²SCAN without spin–orbit coupling or phonons, as the bare bands' conductivity masses, averaged over each edge's carriers at 300 K", "program": "The DFT code and BoltzTraP2 26.3.1", "known_error": "Without spin–orbit coupling, masses in compounds of Tl, Pb, Bi, Po or At can be far off, and in our tests on two lead chalcogenides were about four times the measured ones or more."}, "notes": ["A carrier's mass is the harmonic mean over directions.", "The distance to the next band is the least at one k-point, among the states within 0.1 eV of the edge.", "Spin–orbit coupling on its heavy atoms can change the masses markedly.", "Coordinates of k are in the reciprocal axes of the conventional cell.", "The remaining notes are on the crystal's structure and ground state.", "The gap in r²SCAN is typically 20 to 30% too narrow, by our tests.", "With spin–orbit coupling a gap in r²SCAN is usually too narrow, so it needn't be nearer the real one than the gap without."], "caution": "The crystal's structure or ground state is in some doubt; see the notes after the results.", "values": {"electron_mass_mₑ": 0.88, "electron_masses_by_direction_mₑ": {"along b": 0.7, "along a": 0.75, "along c": 1.5}, "electron_density_of_states_mass_mₑ": 1.3, "effective_density_of_conduction_states_at_300_K_per_cm3": 3.7e+19, "conduction_bottom_at": "zone-boundary point k = (0, 0.5, 0)", "distance_to_the_next_conduction_band_eV": 0.0, "hole_mass_mₑ": 1.2, "hole_masses_by_direction_mₑ": {"along c": 0.81, "along b": 1.2, "along a": 2.4}, "hole_density_of_states_mass_mₑ": 2.5, "effective_density_of_valence_states_at_300_K_per_cm3": 9.8e+19, "valence_top_at": "Γ", "distance_to_the_next_valence_band_eV": 0.0}, "structure": {"cell": {"a": 12.059, "b": 3.889, "c": 14.047}, "sites": [["Pb", "4c", 0.2525, 0.25, 0.1675], ["Lu", "4c", 0.0605, 0.25, 0.3858], ["Lu", "4c", 0.0859, 0.25, 0.9044], ["S", "4c", 0.0883, 0.25, 0.5732], ["S", "4c", 0.2973, 0.25, 0.8353], ["S", "4c", 0.3766, 0.25, 0.5323], ["S", "4c", 0.461, 0.25, 0.2827]], "relaxed_in": "r²SCAN", "starting_structure": "a calculated one from the Materials Project"}, "ground_state": {"method": "r²SCAN", "program": "dft", "energy_above_hull_meV_per_atom": 0, "magnetic_order": "none"}, "notes_on_the_results": {"notes": ["The remaining notes are on the crystal's structure and ground state.", "The ground state's band edges weren't searched for again with spin–orbit coupling, so its gap with that may be too wide."]}, "run_times": {"this_property": ["r²SCAN single point with band energies, 6 runs (28 atoms, 20 k-points): from 14 s (bands at 28 k-points) to 84 s (bands at 320 k-points) on 16 vCPUs (AMD EPYC), summing to 5.7 min.", "r²SCAN single point with band energies (28 atoms, 20 k-points, bands at 1 k-point): 13 s on 4 vCPUs (AMD EPYC).", "BoltzTraP2, band interpolation and Boltzmann transport (28 atoms, 13 bands, 663 irreducible k-points): 16 s on 4 vCPUs (Intel Xeon).", "Together these used 93 vCPU-minutes."]}}